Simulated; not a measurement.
{"formula": "BiCrIrO6", "space_group": "P4_2nm", "property": "band gap", "method": {"name": "HSE06, without phonons or spin–orbit coupling", "program": "dft", "known_error": "In our tests on 44 magnetic insulators of 3d metals, HSE06 missed the measured gap, mostly an edge of absorption, by 0.7 eV on average, and was usually too wide."}, "notes": ["The least direct gap is taken within one spin.", "Spin–orbit coupling, which is left out, may narrow or close this gap.", "In our tests on 266 insulators with bismuth, it took 0.45 eV off the gap in the median, and up to 1.7.", "HSE06 with spin–orbit coupling isn't set up here for magnets.", "An atomic sphere holds only a third to three quarters of a 4d or 5d ion's spin.", "The remaining notes are on the crystal's structure and ground state.", "The magnetic orders were compared without spin–orbit coupling, which is strong on Ir, and can change which is lowest.", "r²SCAN+U can choose the wrong magnetic order, or give one to a crystal that really has none."], "caution": "Some of these results are doubtful; see the notes after them.", "structure": {"cell": {"a": 4.664, "c": 9.565}, "sites": [["Bi", "2a", 0, 0, 0], ["Cr", "2a", 0, 0, 0.3324], ["Ir", "2a", 0, 0, 0.6674], ["O", "4c", 0.1778, 0.1778, 0.498], ["O", "4c", 0.1986, 0.1986, 0.8223], ["O", "4c", 0.2035, 0.2035, 0.1775]], "relaxed_in": "r²SCAN+U (U = 1 eV on Cr)", "starting_structure": "a calculated one from the Alexandria database"}, "values": {"band_gap_eV": 0.42, "gap_type": "between opposite spins", "valence_top_at": "Z", "conduction_bottom_at": "A", "least_direct_gap_eV": 0.55, "least_direct_gap_at": "Γ", "band_gap_with_spin_orbit_eV": null, "sizes_of_the_largest_moments_within_atomic_spheres_μB": {"Cr": 2.42, "Ir": 0.48}}, "ground_state": {"method": "r²SCAN+U", "program": "dft", "energy_above_hull_meV_per_atom": 101, "band_gap_eV": 0.0, "band_gap_with_spin_orbit_eV": 0.0, "magnetic_order": "ferrimagnetic"}, "notes_on_the_results": {"notes": ["The valence top is in the majority spin, and the conduction bottom in the other.", "HSE06 can hold up moments and open a false gap in a compound of a 4d or 5d metal that is really a metal, as many ruthenates and molybdates are.", "The remaining notes are on the crystal's structure and ground state.", "The crystal comes out as a metal with its U, which suits insulators: a U favours moments, and an order of charges or orbitals that would open a gap can be missed."]}, "run_times": {"this_property": ["HSE06 single point, 2 runs (18 atoms, 64 k-points, spin-polarised): 33 to 42 s each on 16 vCPUs (AMD EPYC).", "PBEsol+U single point, 6 runs (18 atoms, 16 k-points, spin-polarised): 12 to 36 s each on 4 vCPUs (Intel Xeon), summing to 2.3 min.", "PBEsol+U search for the lowest filling of the orbitals (18 atoms, 16 k-points, spin-polarised, light settings): 94 s on 4 vCPUs (Intel Xeon).", "HSE06 single point with band energies (18 atoms, 64 k-points, bands at 3 k-points, spin-polarised): 48 s on 16 vCPUs (AMD EPYC).", "Together these used 48 vCPU-minutes."]}}